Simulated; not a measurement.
{"formula": "Y3Mg2Pd2", "space_group": "Cmmm", "property": "electric field gradients and quadrupole couplings", "method": {"name": "r²SCAN", "program": "our DFT code", "known_error": "In our tests on 74 crystals, none a known magnet or with a U, 83 quadrupole couplings lay typically 10% from the measured ones, but small ones can be far off, and in four salts with nearly degenerate d orbitals Fe's Mössbauer splittings were mostly 1.6 to 3 times too large."}, "notes": ["The gradients are for atoms at rest. Vzz is the tensor's principal value of largest size. A coupling is the size of eQVzz/h, for the isotope's tabulated quadrupole moment Q (Stone, IAEA, INDC(NDS)-0833, 2021). A site's number counts its element's sites in the structure's order.", "The gradient at Pd is what is left of large parts that cancel. In our repeats of gradients over 0.3 × 10²¹ V/m² that passed our other checks, our DFT code's and VASP's sizes differed by over a quarter at 3 of 36 sites of Pd and 12 of 55 of Pt.", "The gradients are those of the magnetic state, whose order, uneven filling of the orbitals or slight distortion can give a site a gradient or an asymmetry that the structure's symmetry forbids. Where it makes a site's atoms differ, the largest is given. An NQR line leaves out the hyperfine field of that order, which would split it."], "caution": "Some of these results are doubtful; see the notes after them.", "structure": {"cell": {"a": 4.166, "b": 22.255, "c": 3.692}, "sites": [["Y", "2a", 0, 0, 0], ["Y", "4i", 0, 0.1747, 0], ["Mg", "4j", 0, 0.4159, 0.5], ["Pd", "4j", 0, 0.29, 0.5]], "relaxed_in": "r²SCAN", "starting_structure": "a calculated one from the Alexandria database"}, "values": {"sites": {"Y1": {"Vzz_1e21_V_per_m2": -0.62, "asymmetry": 0.61}, "Y2": {"Vzz_1e21_V_per_m2": 2.63, "asymmetry": 0.13}, "Mg": {"Vzz_1e21_V_per_m2": -0.96, "asymmetry": 0.3, "Vzz_axis": "along b (towards a neighbouring Pd)", "isotope": "25Mg", "quadrupole_coupling_size_MHz": 4.6, "highest_NQR_line_MHz": 1.36}, "Pd": {"Vzz_1e21_V_per_m2": 9.46, "asymmetry": 0.91, "isotope": "105Pd", "quadrupole_coupling_size_MHz": 151, "highest_NQR_line_MHz": 40.5}}}, "ground_state": {"method": "r²SCAN", "program": "our DFT code", "energy_above_hull_meV_per_atom": 60, "magnetic_order": "ferromagnetic", "kind_of_order_is_decided_in_this_method": false}, "notes_on_the_results": {"notes": ["At Y1, Y2 and Pd, a coarser mesh of k-points may change the gradient by up to a quarter, or by 0.04 × 10²¹ V/m² where it is small.", "Where the asymmetry is near 1, Vzz's sign and axis say little.", "The remaining notes are on the crystal's structure and ground state.", "The magnetic order is undecided, since a rougher run with opposed spins, which are slight within the atomic spheres, ended near or below parallel spins and wasn't followed up. DFT often gives a metal weak moments that the real one lacks, so this one's may not be real."]}, "run_times": {"this_property": ["Our DFT code, r²SCAN single point with electric field gradients, 2 runs (7 atoms, spin-polarised): 23 s (1,080 k-points) and 79 s (2,448 k-points) on 16 vCPUs (AMD EPYC)."]}}